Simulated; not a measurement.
{"formula": "RbTl2USe4", "space_group": "P2/m", "property": "magnetic ordering temperature, exchange couplings and magnons", "method": {"name": "r²SCAN+rVV10 fit to collinear orders' energies, with a classical Monte Carlo", "program": "The DFT code and UppASD 6.0.2", "known_error": "Our tests had too few crystals with such spins to give its error."}, "notes": ["The couplings are from the energies of collinear orders, with the relaxed crystal held. 14 runs were made, in cells of up to 32 atoms. The k-meshes have 20 to 48 points.", "The Curie–Weiss temperature is much rougher than an ordering temperature, and can have the wrong sign where couplings compete.", "With the same couplings, quantum spins S would have mean-field and Curie–Weiss temperatures (S + 1)/S times as large as these classical ones.", "The remaining notes are on the crystal's structure and ground state.", "A partly filled 5f shell has several states in r²SCAN, and a calculation can end in one that is up to 0.1 eV per atom above the lowest, with another gap and another ranking of the magnetic orders.", "The ground state's moments on uranium are the spins alone, without the orbital moments that spin–orbit coupling brings. The real moments on uranium, and their order, may be quite different, or they may vanish.", "r²SCAN puts the filled 5f levels of uranium too high and the empty ones too low, so the real gap may be much wider than r²SCAN's.", "The ground state's two gaps alone don't show whether spin–orbit coupling has inverted the bands.", "With spin–orbit coupling a gap in r²SCAN+rVV10 is usually too narrow, unless the bands are inverted, so it needn't be nearer the real one than the gap without.", "r²SCAN+rVV10 can choose the wrong magnetic order, or give one to a crystal that really has none."], "caution": "Some of these results are doubtful; see the notes after them.", "values": {"neel_temperature_K": null}, "structure": {"cell": {"a": 7.83, "b": 4.29, "c": 7.993, "beta": 108.74}, "sites": [["Rb", "1a", 0, 0, 0], ["Tl", "1e", 0.5, 0.5, 0], ["Tl", "1g", 0.5, 0, 0.5], ["U", "1f", 0, 0.5, 0.5], ["Se", "2m", 0.212, 0, 0.7018], ["Se", "2n", 0.2181, 0.5, 0.3031]], "relaxed_in": "r²SCAN+rVV10", "starting_structure": "a calculated one from the Alexandria database"}, "ground_state": {"method": "r²SCAN+rVV10", "program": "dft", "energy_above_hull_meV_per_atom": 66, "magnetic_order": "antiferromagnetic"}, "notes_on_the_results": {"notes": ["Those differ slightly, which adds to the error of any difference between the runs, and can by itself fail a check.", "The fit is too poor for any of the figures below to be given as a value. Such a misfit comes from couplings of more than two spins, from orbitals that are filled differently in different orders, or from longer couplings than could be fitted.", "They are fitted to E = −Σ J e·e over pairs of unit vectors, so a positive J favours parallel spins. There are 4 couplings, out to 8.6 Å, which take in those of longer bonds. Of the couplings, 2 are too small to tell from none, and taken as none. The fit misses the energies by 2.5 meV per spin, where those energies span 21 meV per spin. The spins are U 1.0 μB, as their shares of the net moment when all are parallel. Spin–orbit coupling is left out, and the functional describes the f moments of U badly, so what follows may be far from the truth.", "The chief couplings in meV, each with the first atom's number of such neighbours and how their spins lie: U–U −6.97 (2 at 4.29 Å, opposed), −2.64 (2 at 7.83 Å, opposed).", "All of one atom's couplings add up to: U +19.2 meV. In such a sum each counts as positive where it favours this order. In the model, parallel spins lie 19 meV per spin above this order, with the structure held.", "In the model this order is stable against every small turn, so no spiral, canting or other order lies lower.", "In a classical Monte Carlo (UppASD) it orders at 29 K, against 74 K in mean field. In one direction its order has next to no stiffness, since its layers or chains are hardly coupled or since couplings cancel, and a lone layer or chain of such spins never quite orders. So the Monte Carlo's figure is only an estimate: the temperature at which the order spreads across the finite sample that was simulated, or across one of its layers. Whether and where the real crystal orders would depend on its anisotropy and on quantum fluctuations, which are left out. The Curie–Weiss temperature is −74 K for these classical spins.", "Magnons, by UppASD's linear spin-wave theory without anisotropy: their band is 37 meV wide, and long waves travel at 23 km/s in the fastest direction. The long waves' speed in the slowest direction couldn't be settled."]}, "run_times": {"this_property": ["r²SCAN+rVV10 single point, 12 runs (spin-polarised): from 9 s to 41 s (both of those: 16 atoms, 48 k-points) on 16 vCPUs, summing to 4.8 min.", "r²SCAN+rVV10 single point, 2 runs (16 atoms, 40 k-points, spin-polarised): 66 s to 2.7 min each on 16 vCPUs (Intel Xeon).", "UppASD, classical Heisenberg Monte Carlo temperature scan with the model's ground state and spin waves (2 spins and 4 couplings per cell, supercells of some thousands of spins): 33 s on 16 vCPUs (AMD EPYC).", "Together these used 2.5 vCPU-hours."]}}